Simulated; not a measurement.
{"formula": "Na2SbAsTe4", "space_group": "P2/m", "property": "orbital make-up of the electronic states", "method": {"name": "r²SCAN+rVV10, with Löwdin's projections of the states", "program": "our DFT code", "known_error": "In our tests on 61 crystals, our DFT code and VASP agreed within 0.05 eV on a centre and 1 point on a share nine times in ten, but another choice of orbitals often changes a share by 10 to 60% of itself, and typically moves a centre by 0.1 eV, or by 0.3 for an early metal's d and 0.7 for a metal's p."}, "notes": ["Our DFT code projects the states on free atoms' orbitals, made orthogonal by Löwdin's method, and our own script averages over energy, so counts and shares are approximate.", "A shell's centre is the mean energy of the middle 80% of its filled states, over all its element's atoms, and its marks are the means around their 10% and 90% points. Its count includes its share of the bonds, so a formally empty shell has one too.", "Energies are from the valence-band top, and states are counted down to −17 eV. A shell may have gaps between its marks, so its centre is a mean and needn't be a level. Weight in a distant band can pull a mark far out, and the centre too.", "The shares of the highest filled and the lowest empty state are means over any states that are degenerate with them. Those within 0.3 eV can differ, since a flatter band nearby can outweigh that state.", "The rest of the states lies in shells that aren't named, such as most elements' outer s, or in no orbital, as between the atoms. Most metals' empty p shells aren't projected on, so their neighbours' counts and shares take in part of that weight.", "These states are calculated without spin–orbit coupling, which would split Sb 5p and Te 5p.", "The remaining notes are on the crystal's structure and ground state.", "Without spin–orbit coupling, a narrow gap in r²SCAN+rVV10 of a compound of Sb, Te, Hg or Tl can be too wide as well as too narrow."], "structure": {"cell": {"a": 7.426, "b": 4.275, "c": 7.879, "beta": 108.19}, "sites": [["Na", "1a", 0, 0, 0], ["Na", "1e", 0.5, 0.5, 0], ["Sb", "1f", 0, 0.5, 0.5], ["As", "1g", 0.5, 0, 0.5], ["Te", "2m", 0.256, 0, 0.7291], ["Te", "2n", 0.2724, 0.5, 0.2791]], "relaxed_in": "r²SCAN+rVV10", "starting_structure": "a calculated one from the Alexandria database"}, "values": {"filled_shells": {"Sb 5s": {"electrons_per_atom": 2.0, "centre_eV": -8.49, "lower_mark_eV": -12.0, "upper_mark_eV": -0.8}, "Sb 5p": {"electrons_per_atom": 2.6, "centre_eV": -3.96, "lower_mark_eV": -9.4, "upper_mark_eV": -2.2}, "As 4s": {"electrons_per_atom": 2.0, "centre_eV": -10.54, "lower_mark_eV": -13.2, "upper_mark_eV": -2.8}, "As 4p": {"electrons_per_atom": 2.9, "centre_eV": -4.04, "lower_mark_eV": -8.9, "upper_mark_eV": -2.3}, "Te 5s": {"electrons_per_atom": 1.8, "centre_eV": -10.81, "lower_mark_eV": -12.4, "upper_mark_eV": -7.7}, "Te 5p": {"electrons_per_atom": 4.5, "centre_eV": -2.25, "lower_mark_eV": -4.9, "upper_mark_eV": -0.7}}, "shares_within_0.3_eV_of_the_valence_band_top_percent": {"Te 5p": 80, "Sb 5s": 14, "As 4s": 1, "As 4p": 1, "Sb 5p": 1, "the rest": 3}, "shares_within_0.3_eV_of_the_conduction_band_bottom_percent": {"As 4p": 45, "Te 5p": 20, "Te 5s": 15, "Sb 5p": 8, "the rest": 12}, "shares_of_the_highest_filled_state_percent": {"Te 5p": 81, "Sb 5s": 16, "the rest": 2}, "shares_of_the_lowest_empty_state_percent": {"As 4p": 49, "Te 5s": 19, "Sb 5p": 9, "Te 5p": 9, "the rest": 13}}, "ground_state": {"method": "r²SCAN+rVV10", "program": "our DFT code", "energy_above_hull_meV_per_atom": 30, "magnetic_order": "none"}, "run_times": {"this_property": ["Our DFT code, r²SCAN+rVV10 single point with density of states (8 atoms, 112 k-points, 832-point k-mesh for the density of states): 44 s on 16 vCPUs (Intel Xeon)."]}}